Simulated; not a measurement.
{"formula": "Cs2O", "space_group": "R-3m", "property": "refractive index and optical absorption", "method": {"name": "r²SCAN+rVV10 by independent particles, moved to HSE06's gap, without excitons, local fields, phonons or spin–orbit coupling", "program": "dft", "known_error": "In our tests on 54 crystals with direct gaps over 1.2 eV, it missed the refractive index measured below the gap by 3% on average, while Abbe numbers were about a quarter too high, and absorption near the edge was often only half the measured."}, "notes": ["Local fields would lower the index and the absorption most for light polarised perpendicular to its layers. In our tests on four layered semiconductors, that index less the one within the layers was 0.2 to 0.6 too high, so a large birefringence may be half the real one, and a small one many times too small or of the wrong sign.", "The onsets share the error of HSE06's gap. In our tests on 150 semiconductors to which it gave 1 to 4 eV, HSE06 missed the measured gap by 0.3 eV on average, and was up to about 1 eV too narrow in ionic ones.", "The remaining notes are on the crystal's structure and ground state.", "The gap in r²SCAN+rVV10 is typically 20 to 30% too narrow, by our tests."], "caution": "Some of these results are doubtful; see the notes after them.", "structure": {"cell": {"a": 4.132, "c": 19.421}, "sites": [["Cs", "6c", 0, 0, 0.2553], ["O", "3a", 0, 0, 0]], "relaxed_in": "r²SCAN+rVV10", "starting_structure": "a measured one from the Crystallography Open Database"}, "values": {"refractive_index_at_long_wavelengths": 2.01, "electronic_permittivity": 4.05, "refractive_index_at_589_nm": 2.15, "refractive_index_at_589_nm_by_polarisation": {"across c": 2.16, "along c": 2.14}, "birefringence_at_long_wavelengths": 0.006, "birefringence_at_589_nm": 0.014, "abbe_number": null, "onset_of_direct_absorption_at_1_per_μm_eV": 2.94, "onset_above_band_gap_eV": 0.68, "onset_of_direct_absorption_at_10_per_μm_eV": 3.54, "direct_absorption_at_589_nm_per_μm": 0, "efficiency_of_an_ideal_solar_cell_0.5_μm_thick_by_direct_absorption_percent": 3.8}, "measured": ["The measured optical gap is 1.65 eV, an indirect edge, at 4.2 K, by optical absorption, taken here to be of the form with space group R-3m (Gemming et al., Journal of Solid State Chemistry, 2005).", "A measured optical gap includes the effect of vibrations, which usually narrow it, by as much as 1 eV in the widest gaps. The exciton's binding lowers it too, and only some calculations include that. It can lie above a calculated one where the gap is indirect or forbidden, or where it is read from a Tauc plot, which depends on the kind of transition that is assumed."], "ground_state": {"method": "r²SCAN+rVV10", "program": "dft", "energy_above_hull_meV_per_atom": 0, "magnetic_order": "none"}, "notes_on_the_results": {"notes": ["Every transition is moved up by 0.74 eV, which makes the least direct gap 2.92 eV, as in HSE06. The band gap in HSE06 is 2.27 eV, and without phonons nothing is absorbed between the two.", "The transition across r²SCAN+rVV10's least direct gap, at Γ, is allowed: its Kane energy 2|p|²/m is 1.85 eV, as a mean over polarisations (2.8 across c and 0.00 along c). That is summed over the 2 transitions within about 0.03 eV of the lowest.", "Some polarisation reaches 1 per μm at 2.93 eV, and at 3.22 eV all of them do, a spread of 0.30 eV. By axis, it is first reached at 2.93 eV across c and 3.22 eV along c.", "Up to 10 eV, the mean ε₂, smoothed, has 5 peaks, of which the lowest in energy and the most prominent are 10 at 4.0 eV, 2.9 at 4.9 eV, 1.8 at 7.0 eV and 2.2 at 8.6 eV.", "The mean index rises by 0.1401 from 656 to 486 nm, for an Abbe number of 8.2, which doesn't count, since with phonons the crystal would absorb some of that light across its indirect gap.", "Sunlight (AM1.5G) offers 9.5 mA/cm² above the band gap of 2.27 eV, of which a film 500 nm thick on a mirror, with no reflection at its front, absorbs 2.1 by direct transitions. With only the radiative loss of a perfect absorber with that gap, a film's efficiency would be 3.8%. With so indirect a gap a real film also absorbs with a phonon's help, as silicon does, and could be far more efficient."]}, "run_times": {"this_property": ["HSE06 single point with band energies (3 atoms, 108 k-points, bands at 1 k-point): 7 s on 16 vCPUs (AMD EPYC).", "r²SCAN+rVV10 single point with independent-particle optics, 2 runs (3 atoms, 196 k-points): 7 s (1 k-point for the optics, 7 empty bands) and 29 s (18 empty bands) on 4 vCPUs (AMD EPYC).", "Together these used 4.3 vCPU-minutes."]}}